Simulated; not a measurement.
{"formula": "Sr3La", "space_group": "P-6m2", "property": "relaxed structure and formation energy", "method": {"name": "r²SCAN", "program": "dft", "known_error": "On alloys and other crystals with few anions or none in our tests, it missed measured formation enthalpies by 0.05 eV per atom and volumes by 1.5% on average. Its competing phases and elements may have used any of our builds. Put on one zero, their energies agreed within 0.13 meV per atom in nine of ten, but about one magnetic run in fifty ended in another state."}, "notes": ["A learned potential took the relaxation's first steps, and DFT finished it. No distortion of lower symmetry was looked for, except any that an order of spins or orbitals brings, so the crystal may be unstable against one.", "The hull is built from a list of measured and predicted phases of these elements, in the same method. Most of those were relaxed by a learned potential and then loosely by DFT, which in a few left the potential's cell as it was.", "The states at the Fermi level are averaged over about 0.1 eV.", "A label such as Sr1 counts that element's sites, in the structure's order.", "r²SCAN can give a metal moments that are too large, or that the real one lacks, and can choose the wrong order."], "caution": "Some of these results are doubtful; see the notes after them.", "structure": {"cell": {"a": 4.149, "c": 13.704}, "sites": [["Sr", "1a", 0, 0, 0], ["Sr", "2h", "1/3", "2/3", 0.2627], ["La", "1b", 0, 0, 0.5]], "relaxed_in": "r²SCAN", "before_relaxation": {"source": "a calculated one from the Alexandria database", "space_group": "P-6m2", "cell": {"a": 4.075, "c": 13.545}, "sites": [["Sr", "1a", 0, 0, 0], ["Sr", "2h", "1/3", "2/3", 0.2618], ["La", "1b", 0, 0, 0.5]]}}, "values": {"formation_energy_eV_per_atom": 0.047, "energy_above_hull_meV_per_atom": 47, "cohesive_energy_eV_per_atom": 2.28, "band_gap_eV": 0.0, "states_at_fermi_level_per_eV_per_atom": 0.4, "unenhanced_sommerfeld_coefficient_mJ_per_K2_per_mol_of_atoms": 0.95, "density_g_per_cm3": 3.27, "volume_Å3_per_atom": 51.07, "magnetic_order": "ferromagnetic", "kind_of_order_is_decided_in_this_method": false, "net_moment_μB_per_formula_unit": 0.99, "dimensions_of_bonding": 3, "is_polar": false, "nearest_neighbours_Å": {"Sr–La": 4.04, "Sr–Sr": 4.15}, "neighbours": {"Sr1": "12 Sr (6 at 4.15 and 6 at 4.32 Å) [anticuboctahedron]", "Sr2": "3 La at 4.04 Å and 9 Sr (6 at 4.15 and 3 at 4.32 Å) [anticuboctahedron]", "La": "6 Sr at 4.04 Å and 6 La at 4.15 Å [anticuboctahedron]"}, "lowest_mixture_of_other_formulas": [{"formula": "Sr", "share_of_atoms": 0.75}, {"formula": "La", "share_of_atoms": 0.25}], "energy_above_that_mixture_meV_per_atom": 47}, "notes_on_the_results": {"notes": ["The formation energy is relative to fcc Sr (ferromagnetic in r²SCAN, unlike the real metal; the moments lower that metal by about 8 meV per Sr atom) and double hcp La.", "Another structure of this formula, one from the Materials Project in space group Fm-3m, lies 77 meV per atom above the crystal.", "The magnetic order is undecided, since an order that lay near or below parallel spins in rougher runs has no final run on this structure.", "A distortion to a lower symmetry shifts atoms by up to 0.04 Å, which is averaged out in the structure that is given."]}, "run_times": {"relaxation_and_ground_state": ["The learned potential PET-MAD, first guess at the structure, which DFT may not use (4 atoms): 13 s on 4 vCPUs (AMD EPYC).", "r²SCAN single point, 8 runs: from 12 s (4 atoms, 300 k-points, light settings) to 3.2 min (8 atoms, 288 k-points, spin-polarised) on 4 vCPUs (Intel Xeon), summing to 8.7 min.", "r²SCAN single point, 7 runs (spin-polarised, light settings): from 26 s (8 atoms, 150 k-points) to 2.0 min (16 atoms, 144 k-points) on 16 vCPUs (Intel Xeon), summing to 7.0 min.", "r²SCAN relaxation (4 atoms, 243 k-points, spin-polarised, 6 steps): 77 s on 4 vCPUs (Intel Xeon).", "r²SCAN relaxation, 7 runs (spin-polarised): from 42 s (8 atoms, 162 k-points, 6 steps) to 6.6 min (16 atoms, 512 k-points, 2 steps) on 16 vCPUs (Intel Xeon), summing to 16 min.", "r²SCAN single point with band energies, 3 runs (8 atoms, 288 k-points, spin-polarised): from 72 s (bands at 22 k-points) to 1.8 min (bands at 37 k-points) on 16 vCPUs (Intel Xeon), summing to 4.6 min.", "Together these used 8.1 vCPU-hours."]}}